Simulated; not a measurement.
{"formula": "LiSnF5", "space_group": "C2/c", "property": "band gap", "method": {"name": "HSE06, without phonons or spin–orbit coupling, but for the values that name the coupling", "program": "dft"}, "notes": ["The change that spin–orbit coupling makes to the gap is from HSE06 made self-consistent with it."], "structure": {"cell": {"a": 8.201, "b": 7.079, "c": 7.886, "beta": 119.65}, "sites": [["Li", "4e", 0, 0.4248, 0.25], ["Sn", "4a", 0, 0, 0], ["F", "4e", 0, 0.9208, 0.25], ["F", "8f", 0.0381, 0.2612, 0.453], ["F", "8f", 0.231, 0.4583, 0.8512]], "relaxed_in": "r²SCAN", "starting_structure": "a calculated one from the Alexandria database"}, "values": {"band_gap_eV": 7.26, "gap_type": "direct", "valence_top_at": "Γ", "conduction_bottom_at": "Γ", "least_direct_gap_eV": 7.26, "band_gap_with_spin_orbit_eV": 7.26, "least_direct_gap_with_spin_orbit_eV": 7.26}, "ground_state": {"method": "r²SCAN", "program": "dft", "energy_above_hull_meV_per_atom": 8, "band_gap_eV": 5.78, "band_gap_with_spin_orbit_eV": 5.79, "magnetic_order": "none"}, "notes_on_the_results": {"on_the_method": {"known_error": "In our tests on 19 halides to which it gave over 6 eV, HSE06 was 2 eV narrower than the measured gap on average."}}, "run_times": {"this_property": ["HSE06 single point with band energies (14 atoms, 32 k-points, bands at 2 k-points): 9 s on 16 vCPUs (AMD EPYC).", "HSE06 single point (14 atoms, 18 k-points): 4 s on 16 vCPUs (AMD EPYC).", "HSE06+SOC single point (14 atoms, 18 k-points): 44 s on 16 vCPUs (Intel Xeon).", "Together these used 15 vCPU-minutes."]}}